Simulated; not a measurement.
{"formula": "HfPd6Sn", "space_group": "P4/mmm", "property": "electric field gradients and quadrupole couplings", "method": {"name": "r²SCAN", "program": "our DFT code", "known_error": "In our tests on 74 crystals, 83 quadrupole couplings of various elements lay typically 10% from the measured ones, and within 25% four times in five, though small ones can be far off."}, "notes": ["The gradients are for atoms at rest. Vzz is the tensor's principal value of largest size. A coupling is the size of eQVzz/h, for the isotope's tabulated quadrupole moment Q (Stone, IAEA, INDC(NDS)-0833, 2021). A site's number counts its element's sites in the structure's order.", "Spin–orbit coupling is left out, which can move the gradients at and beside Hf and Sn. In our tests it moved some heavy elements' by next to nothing, and Bi's in Bi₂Se₃ by over half."], "caution": "Some of these results are doubtful; see the notes after them.", "structure": {"cell": {"a": 3.994, "c": 7.978}, "sites": [["Hf", "1a", 0, 0, 0], ["Pd", "1c", 0.5, 0.5, 0], ["Pd", "1d", 0.5, 0.5, 0.5], ["Pd", "4i", 0, 0.5, 0.2455], ["Sn", "1b", 0, 0, 0.5]], "relaxed_in": "r²SCAN", "starting_structure": "a calculated one, made by putting other elements into a structure from the Materials Project or the Crystallography Open Database and relaxing it with the learned potential PET-OMat"}, "values": {"sites": {"Hf": {"Vzz_1e21_V_per_m2": 1.15, "asymmetry": 0.0, "Vzz_axis": "along c", "isotope": "177Hf", "quadrupole_coupling_size_MHz": 93.8, "highest_NQR_line_MHz": 20.1}, "Pd1": {"Vzz_1e21_V_per_m2": -9.67, "asymmetry": 0.0, "isotope": "105Pd", "quadrupole_coupling_size_MHz": 154, "highest_NQR_line_MHz": 46.3}, "Pd2": {"Vzz_1e21_V_per_m2": -8.66, "asymmetry": 0.0, "isotope": "105Pd", "quadrupole_coupling_size_MHz": 138, "highest_NQR_line_MHz": 41.4}, "Pd3": {"Vzz_1e21_V_per_m2": -9.57, "asymmetry": 0.08, "isotope": "105Pd", "quadrupole_coupling_size_MHz": 153, "highest_NQR_line_MHz": 45.8}, "Sn": {"Vzz_1e21_V_per_m2": 1.28, "asymmetry": 0.0}}}, "ground_state": {"method": "r²SCAN", "program": "our DFT code", "energy_above_hull_meV_per_atom": 0, "magnetic_order": "none"}, "notes_on_the_results": {"notes": ["At Hf, a coarser mesh of k-points changes the gradient by 6%.", "The gradient at Pd1, Pd2 and Pd3 is what is left of large parts that cancel. In our repeats of gradients over 0.3 × 10²¹ V/m² that passed our other checks, our DFT code's and VASP's sizes differed by over a quarter at 3 of 36 sites of Pd and 12 of 55 of Pt.", "At Pd1, Pd2, Pd3 and Sn, a coarser mesh of k-points may change the gradient by up to a quarter, or by 0.04 × 10²¹ V/m² where it is small."]}, "run_times": {"this_property": ["Our DFT code, r²SCAN single point with electric field gradients (8 atoms, 3,150 k-points): 20 s on 16 vCPUs (AMD EPYC).", "Our DFT code, r²SCAN single point with electric field gradients (8 atoms, 1,440 k-points): 37 s on 4 vCPUs (AMD EPYC).", "Together these used 7.8 vCPU-minutes."]}}